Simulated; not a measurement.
{"formula": "Sc8CoGa2", "space_group": "C2/m", "property": "relaxed structure and formation energy", "method": {"name": "r²SCAN", "program": "dft", "known_error": "On magnetic metals in our tests, it missed measured formation enthalpies by 0.08 eV per atom and volumes by 2% on average. Its competing phases and elements may have used any of our builds. Put on one zero, their energies agreed within 0.13 meV per atom in nine of ten, but about one magnetic run in fifty ended in another state."}, "notes": ["A learned potential took the relaxation's first steps, and DFT finished it. No distortion of lower symmetry was looked for, except any that an order of spins or orbitals brings, so the crystal may be unstable against one.", "The hull is built from a list of measured and predicted phases of these elements, in the same method. Most of those were relaxed by a learned potential and then loosely by DFT, which in a few left the potential's cell as it was.", "In our tests the cohesive energies of 22 transition metals missed by 0.4 eV per atom on average, and a compound carries its elements' errors in proportion.", "The states at the Fermi level are averaged over about 0.1 eV.", "A label such as Sc1 counts that element's sites, in the structure's order.", "The formation energy is relative to hcp Sc (ferromagnetic in r²SCAN, unlike the real metal; the moments lower that metal by about 40 meV per Sc atom), ferromagnetic fcc Co (lower in r²SCAN than its usual form) and α-Ga.", "Our list of phases has no other structure of this formula, so none was compared.", "r²SCAN puts the magnetic metals Cr, Fe and Co too low in energy beside many of their compounds, so one that has been made can seem unstable, most of all where that element is among its competing phases. In our tests, the formation energies of CoSb, Co₂P, Zr₂Co, HfCo₂, FeGe, FeSi and Cr₃Si lay about 0.1 to 0.2 eV per atom above measured ones, but those of Pt's alloys with Cr or Fe (CrPt₃, FePt, FePt₃ and Fe₃Pt) lay about as far below.", "r²SCAN can give a metal moments that are too large, or that the real one lacks, and can choose the wrong order."], "caution": "Some of these results are doubtful; see the notes after them.", "values": {"formation_energy_eV_per_atom": -0.303, "energy_above_hull_meV_per_atom": 77, "cohesive_energy_eV_per_atom": 4.18, "band_gap_eV": 0.0, "states_at_fermi_level_per_eV_per_atom": 0.8, "unenhanced_sommerfeld_coefficient_mJ_per_K2_per_mol_of_atoms": 1.89, "density_g_per_cm3": 4.05, "volume_Å3_per_atom": 20.78, "magnetic_order": "antiferromagnetic", "kind_of_order_is_decided_in_this_method": true, "net_moment_μB_per_formula_unit": 0.0, "dimensions_of_bonding": 3, "is_polar": false, "nearest_neighbours_Å": {"Sc–Co": 2.6, "Sc–Ga": 2.76}, "neighbours": {"Sc1": "1 Co at 2.60 Å, 8 Sc at 2.93 to 3.46 Å and 2 Ga at 2.93 Å", "Sc2": "1 Co at 2.60 Å, 2 Ga at 3.02 Å and 10 Sc at 3.06 to 3.58 Å", "Sc3 and Sc4": "1 Co at 2.61 to 2.64 Å, 3 Ga at 2.84 to 2.94 Å and 7 Sc at 3.04 to 3.51 Å", "Sc5": "4 Ga (1 at 2.76, 2 at 3.19 and 1 at 3.46 Å) and 10 Sc at 3.04 to 3.58 Å", "Sc6": "4 Ga (1 at 2.81, 2 at 3.09 and 1 at 3.51 Å) and 10 Sc at 3.11 to 3.56 Å", "Sc7": "2 Co at 2.75 Å, 1 Ga at 2.82 Å and 10 Sc at 2.91 to 3.58 Å", "Sc8": "2 Ga at 2.81 and 3.36 Å, 2 Co at 2.83 Å and 8 Sc at 2.91 to 3.55 Å", "Co": "8 Sc at 2.60 to 2.83 Å [distorted cube]", "Ga1": "10 Sc at 2.81 to 3.46 Å", "Ga2": "11 Sc at 2.76 to 3.51 Å"}, "lowest_mixture_of_other_formulas": [{"formula": "Sc8CoGa3", "space_group": "P6_3mc", "share_of_atoms": 0.727, "formation_energy_eV_per_atom": -0.498, "structure_is_by_analogy": true}, {"formula": "Sc", "share_of_atoms": 0.212}, {"formula": "ScCo", "space_group": "Pm-3m", "share_of_atoms": 0.061, "formation_energy_eV_per_atom": -0.295, "structure_is_from": "the Materials Project"}], "energy_above_that_mixture_meV_per_atom": 77}, "structure": {"cell": {"a": 16.616, "b": 4.752, "c": 12.399, "beta": 110.92}, "sites": [["Sc", "4i", 0.0904, 0, 0.9617], ["Sc", "4i", 0.0927, 0, 0.4762], ["Sc", "4i", 0.1418, 0, 0.2232], ["Sc", "4i", 0.1624, 0, 0.7406], ["Sc", "4i", 0.2916, 0, 0.0953], ["Sc", "4i", 0.3017, 0, 0.6041], ["Sc", "4i", 0.4757, 0, 0.3577], ["Sc", "4i", 0.4896, 0, 0.8566], ["Co", "4i", 0.0036, 0, 0.741], ["Ga", "4i", 0.3142, 0, 0.3841], ["Ga", "4i", 0.3351, 0, 0.9002]], "relaxed_in": "r²SCAN", "before_relaxation": {"source": "a calculated one from the Alexandria database", "space_group": "C2/m", "cell": {"a": 16.192, "b": 4.825, "c": 6.295, "beta": 112.38}, "sites": [["Sc", "4i", 0.0925, 0, 0.4254], ["Sc", "4i", 0.1494, 0, 0.9444], ["Sc", "4i", 0.3004, 0, 0.7187], ["Sc", "4i", 0.4855, 0, 0.221], ["Co", "2a", 0, 0, 0], ["Ga", "4i", 0.3238, 0, 0.3011]]}}, "notes_on_the_results": {"notes": ["The crystal's relaxation began in space group C2/m with 11 atoms in the primitive cell, and didn't keep that symmetry.", "Against the structure on which the magnetic orders were first compared, the lowest one's relaxation strains the crystal by up to 1.1% and shifts atoms by up to 0.17 Å."]}, "run_times": {"relaxation_and_ground_state": ["The learned potential PET-OMat, first guess at the structure, which DFT may not use (11 atoms): 9 s on 4 vCPUs (AMD EPYC).", "r²SCAN single point, 2 runs (11 atoms): 12 s (144 k-points, light settings) and 26 s (48 k-points, spin-polarised) on 4 vCPUs (AMD EPYC).", "r²SCAN single point, 17 runs (spin-polarised): from 11 s (11 atoms, 192 k-points, light settings) to 3.4 min (44 atoms, 108 k-points) on 16 vCPUs (AMD EPYC), summing to 14 min.", "r²SCAN relaxation, 4 runs (spin-polarised): from 58 s (22 atoms, 120 k-points, 7 steps) to 4.0 min (44 atoms, 54 k-points, 7 steps) on 16 vCPUs (AMD EPYC), summing to 7.6 min.", "r²SCAN single point with band energies (44 atoms, 108 k-points, bands at 111 k-points, spin-polarised): 4.9 min on 16 vCPUs (AMD EPYC).", "Together these used 7.1 vCPU-hours."]}}